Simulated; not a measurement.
{"formula": "C26H22Cl2IrN6", "space_group": "P-1", "property": "magnetic ground state among collinear orders", "method": {"name": "r²SCAN+rVV10", "program": "dft", "known_error": "On insulators without a U in our tests, it told rightly whether a magnet has a net moment or is an antiferromagnet in 124 of 135, missed measured ordered moments by 0.4 μB on average, and gave an order to 9 of 22 that really have none. Its competing phases and elements may have used any of our builds. Put on one zero, their energies agreed within 0.13 meV per atom in nine of ten, but about one magnetic run in fifty ended in another state."}, "notes": ["The moments are spins alone, and a site's is that within a sphere whose radius is about 0.4 of its atom's shortest bond.", "A label such as C1 counts that element's sites, in the structure's order.", "The values leave out spin–orbit coupling."], "caution": "Some of these results are doubtful; see the notes after them.", "values": {"magnetic_order": "antiferromagnetic", "kind_of_order_is_decided_in_this_method": true, "net_moment_μB_per_formula_unit": 0.0, "site_moments_μB": {"Ir": [0.06, -0.06], "C1": [0.02, -0.02], "C6": [0.01, -0.01], "C7": [0.01, -0.01], "C9": [0.01, -0.01], "C10": [0.01, -0.01], "C11": [0.01, -0.01], "C12": [0.01, -0.01], "C13": [0.01, -0.01], "N1": [0.05, -0.05], "N2": [0.1, -0.1], "N3": [0.02, -0.02], "Cl": [0.01, -0.01]}, "list_of_orders": [{"order": "spins opposed in all of the Ir–Ir pairs at 6.08 Å, none at 10.19 Å and all at 10.89 Å", "energy_meV_per_magnetic_atom": -1.8}, {"order": "spins opposed in all of the Ir–Ir pairs at 6.08 Å, all at 10.19 Å and all at 10.89 Å", "energy_meV_per_magnetic_atom": -1.7}, {"order": "the ground state's order (spins opposed in none of the Ir–Ir pairs at 6.08 Å, all at 10.19 Å and all at 10.89 Å)", "energy_meV_per_magnetic_atom": -1.1}, {"order": "spins opposed in none of the Ir–Ir pairs at 6.08 Å, none at 10.19 Å and all at 10.89 Å", "energy_meV_per_magnetic_atom": -1.0}, {"order": "parallel spins", "energy_meV_per_magnetic_atom": 0}]}, "structure": {"cell": {"a": 6.078, "b": 10.412, "c": 10.894, "alpha": 67.32, "beta": 79.95, "gamma": 70.83}, "sites": [["Ir", "1a", 0, 0, 0], ["C", "2i", 0.0479, 0.1593, 0.1482], ["C", "2i", 0.0643, 0.2541, 0.3222], ["C", "2i", 0.1059, 0.2619, 0.1893], ["C", "2i", 0.1267, 0.3472, 0.3632], ["C", "2i", 0.2059, 0.3676, 0.0977], ["C", "2i", 0.2186, 0.2374, 0.7323], ["C", "2i", 0.2296, 0.4506, 0.2718], ["C", "2i", 0.2668, 0.4614, 0.1389], ["C", "2i", 0.2654, 0.0965, 0.7327], ["C", "2i", 0.3593, 0.3232, 0.6533], ["C", "2i", 0.4091, 0.8705, 0.4243], ["C", "2i", 0.4505, 0.043, 0.6527], ["C", "2i", 0.453, 0.7306, 0.4242], ["N", "2i", 0.0978, 0.9168, 0.7688], ["N", "2i", 0.1251, 0.0089, 0.8147], ["N", "2i", 0.1324, 0.1321, 0.0384], ["H", "2i", -0.0121, 0.1719, 0.3929], ["H", "2i", 0.07, 0.2787, 0.7915], ["H", "2i", 0.098, 0.338, 0.4669], ["H", "2i", 0.2327, 0.3786, -0.0064], ["H", "2i", 0.269, 0.1702, 0.9877], ["H", "2i", 0.2786, 0.5242, 0.3029], ["H", "2i", 0.2649, 0.9133, 0.4851], ["H", "2i", 0.3219, 0.4323, 0.6537], ["H", "2i", 0.3394, 0.5453, 0.0673], ["H", "2i", 0.3411, 0.6641, 0.4844], ["H", "2i", 0.4844, 0.9334, 0.6549], ["Cl", "2i", 0.3354, 0.8063, 0.0785]], "relaxed_in": "r²SCAN+rVV10", "starting_structure": "a measured one from the Crystallography Open Database"}, "ground_state": {"method": "r²SCAN+rVV10", "program": "dft", "energy_above_hull_meV_per_atom": 247}, "notes_on_the_results": {"notes": ["By their coarse meshes of k-points, the list's energies can be several meV off.", "Its volume ends 5% smaller than in the measured structure from which it began. The calculation leaves out thermal and zero-point expansion.", "Spins are parallel out to 6.08 Å, and opposed in all of the Ir–Ir pairs at 10.19 Å and in all at 10.41 Å. Each spin is spread over several atoms or lies between them. The spin density's absolute value adds up to 1.67 μB per formula unit, and the moments within atomic spheres, without their signs, to 0.62. The state that counts as parallel spins has a net moment of 1.00 μB per formula unit, though part of that state's own spin density is opposed, so that its absolute value adds up to 1.67.", "This is the lowest state found from 16 collinear starts. The list's distances and energies, per Ir, are from rougher runs with fewer k-points, on the structure relaxed from parallel spins. With the full k-points, and relaxed only where that promised a gain, this state lies 1.1 meV per Ir below parallel spins. Relaxing this order promised next to no gain, so its structure is the one to which the parallel start relaxed. Most of the moment lies outside the spheres of the atoms that count as magnetic, so these energies aren't couplings between those atoms' spins. The list leaves out the starts that lost their opposed spins, or that were compared only on other k-points, and some higher states. With the full k-points, the start that is lowest in the list ends 0.2 meV per Ir above this order, before either is relaxed.", "Other spin states of Ir were relaxed from the one that is given, of a net 1 μB per Ir, with any net moment held. They kept its symmetry, so another distortion could lower them. The state of 3 μB lies 1189 meV per Ir higher. Holding a net 5 μB per Ir in place of 1 costs 4.2 eV with no atom moved, so that wasn't relaxed.", "In r²SCAN+rVV10, a gap as narrow as this crystal's is often half the real one, or less."]}}